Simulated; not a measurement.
{"material": "amorphous SiO₂/largely crystalline HfO₂ with an oxide layer of 75% Zr and 25% P", "family": "dipole layers between amorphous silica and largely crystalline hafnia", "design": {"dopant": "P", "codopant": "Zr", "share": 75}, "added_cations_1e14_per_cm2": {"P": 1.81, "Zr": 5.44}, "method": "Learned potentials made this structure. NEP89 quenched the two films, and PET-MAD relaxed them, and then, with every mass set to 25 u, melted the middle of the stack at 5000 K, held it at 3200 K for 4.5 ps, cooled it to 1400 K in 9 ps and then to 100 K, and relaxed it. r²SCAN at 500 eV (PAW, Γ point, dipole correction) then relaxed it for up to 12 steps, towards 0.12 eV/Å. Atoms tagged 0 stayed where the potentials put them, and those tagged 2 moved as one body. The undoped stacks' and crystalline oxides' values were calculated beforehand in the DFT code, with the same PAW files. A threshold shift is the vacuum step of a blank, which is the same stack with a layer of HfO₂, less this stack's. In trials with P alone, no chain of bonds joined the silica to the hafnia in 3 of 16 cells. The shift of such a cell is that of two separate faces with the oxide between them, and not of a bonded gate stack.", "check_against_measurements": "This method missed its check: for six elements, differences between mean shifts were 0.32 V off, where 0.25 was allowed and predicting no change gives 0.44. That supports a large change's direction, and not its size. The other quantities are unchecked. No measured shift was compared for P. No measured shift was compared for Zr.", "limits": "There is no silicon channel, gate metal or fixed charge, and the layer was put at the interface by hand. The potentials have no explicit long-range electrostatics. PET-MAD's energies favour large dipoles more than r²SCAN's do, so it probably exaggerates differences between layers. The slab's free faces can set its gap. The melt's height is fixed by an assumed volume for each oxide, which the added thickness mostly repeats.", "note": "This is one small glass. Its step scatters from glass to glass by 0.6 to 1.2 V, depending on the layer, so only the mean of many is a prediction. A state's shares are as the DFT code divides it among the atoms, and another division would give other shares.", "zero_of_the_shifts": "The blank only adds HfO₂ to HfO₂, which should shift nothing, yet its vacuum step lies 0.26 ± 0.05 V from that of the stack with no layer, for an unknown cause. So the zero of these shifts is unsure by about that much, and those from the blank were mostly more negative than the measured ones. This layer's mean shift is negative from the blank and positive from the stack with no layer, so the calculation doesn't show which way it moves a threshold.", "threshold_shift_of_all_cells_V": {"mean": -0.114, "standard_error": 0.075, "cells": 125, "mean_from_the_stack_with_no_layer": 0.138}, "r2SCAN": {"vacuum_step_hafnia_less_silica_eV": -0.957, "slab_gap_eV": 3.918, "highest_filled_state_shares": {"Si": 0.0, "O": 0.94, "Hf": 0.06, "Zr": 0.0, "P": 0.0}, "lowest_empty_state_shares": {"Si": 0.36, "O": 0.54, "Hf": 0.04, "Zr": 0.06, "P": 0.0}, "threshold_shift_V": -1.064, "largest_force_left_eV_per_angstrom": 0.152, "dopants": {"P": {"effective_coordination_number": 3.94, "oxygen_bond_angstrom": 1.544, "share_of_its_oxygens_on_Si": 0.25, "share_of_its_oxygens_on_Hf": 0.38}, "Zr": {"effective_coordination_number": 4.89, "oxygen_bond_angstrom": 2.065, "share_of_its_oxygens_on_Si": 0.52, "share_of_its_oxygens_on_Hf": 0.44}}, "Si_O_Si_bridges": 39, "oxygens_on_one_Si": 17, "O_O_bonds": 0}, "structure_from_the_learned_potentials": {"cell_angstrom": [10.5, 10.5, 29.0], "elements": "Si O O Si O O Si O O O O O O O O O O O Si Si O Si O O O O Si Si O O Si O O Si Si O Si O Si Si O O O O Si Si O O O O O O O Si Si O O O Si Si Si O O Si O O O Si O O O Si O Hf Hf O Hf O O O Hf O O Hf O O O O O O Hf Hf Hf O O O O Hf O Hf Hf O O Hf Hf O O Hf O Hf Hf O Hf O Hf O Hf O O O O O Hf O O Hf O O O Hf O O O O O O O O O O O Hf O Hf O O O Zr O O O O O O O O O Zr Zr O O O Zr Zr P O P O Zr", "tags": "1101100101110010011011110110010001000101000001111001001000110110100010101112221221122122211212112222111212211222211211112211221211212112212211121111111111111111111111111", "positions_angstrom": [[5.506, 9.986, 10.666], [3.337, 6.889, 9.389], [6.627, 9.704, 5.16], [1.102, 2.776, 13.892], [8.544, 5.889, 11.685], [6.718, 4.893, 7.354], [4.509, 2.993, 8.067], [5.913, 2.866, 8.85], [7.6, 8.615, 7.452], [0.055, 3.244, 10.57], [5.556, 8.748, 11.691], [6.788, 9.913, 9.675], [5.556, 5.339, 5.016], [1.045, 4.351, 5.677], [4.198, 9.892, 9.672], [8.348, 3.036, 8.017], [1.243, 9.675, 5.291], [7.295, 4.739, 9.922], [2.272, 7.444, 10.493], [0.204, 8.68, 6.067], [4.684, 7.139, 13.879], [9.127, 3.5, 15.243], [3.242, 7.575, 11.783], [1.453, 8.822, 10.04], [4.457, 6.346, 7.136], [10.006, 2.407, 14.344], [4.807, 7.422, 12.274], [7.862, 9.688, 6.237], [9.864, 2.401, 5.98], [1.141, 6.31, 10.718], [4.021, 10.445, 8.176], [7.293, 3.114, 5.569], [2.915, 6.08, 5.043], [0.409, 2.356, 9.361], [3.371, 5.82, 8.199], [4.822, 3.277, 6.487], [7.117, 3.914, 8.597], [0.046, 6.947, 13.3], [1.555, 5.878, 5.933], [7.218, 6.112, 10.791], [3.652, 4.265, 8.616], [3.831, 10.454, 5.056], [1.917, 5.953, 7.514], [3.85, 1.557, 8.266], [6.113, 4.17, 6.015], [5.706, 0.718, 13.161], [7.427, 7.338, 9.744], [9.908, 4.065, 16.519], [6.935, 6.186, 16.029], [1.891, 1.73, 5.909], [5.171, 9.845, 7.195], [2.89, 5.22, 15.549], [8.015, 0.734, 6.725], [0.844, 2.901, 6.413], [9.564, 7.743, 14.288], [9.223, 9.119, 5.559], [2.683, 10.059, 7.341], [0.941, 3.118, 8.027], [0.282, 9.545, 9.17], [7.778, 8.764, 9.099], [2.395, 0.167, 5.854], [5.776, 6.275, 11.544], [9.534, 9.338, 14.212], [8.362, 2.306, 6.546], [0.447, 0.744, 9.242], [4.749, 7.971, 5.137], [0.517, 7.113, 5.676], [4.431, 6.442, 5.522], [9.263, 9.232, 9.625], [0.293, 8.938, 7.674], [0.914, 4.253, 13.304], [5.069, 9.499, 5.596], [9.799, 0.225, 16.575], [6.549, 2.18, 19.829], [9.184, 0.491, 18.518], [3.77, 9.147, 22.164], [4.888, 7.399, 22.453], [6.253, 0.396, 23.925], [10.064, 7.433, 15.836], [3.769, 5.652, 22.165], [4.885, 0.398, 22.45], [1.943, 2.695, 15.309], [5.158, 0.391, 20.287], [7.551, 9.141, 23.554], [3.77, 2.15, 22.163], [10.364, 8.968, 18.366], [9.021, 5.645, 22.165], [6.297, 2.142, 21.967], [8.695, 0.392, 23.976], [7.595, 7.418, 20.254], [9.036, 7.398, 18.833], [2.302, 9.146, 23.558], [1.405, 5.534, 19.813], [3.446, 3.899, 23.977], [7.701, 0.446, 20.056], [5.326, 3.917, 20.225], [8.695, 3.89, 23.974], [4.885, 3.9, 22.451], [8.7, 7.393, 23.982], [7.548, 2.141, 23.551], [3.786, 0.52, 18.553], [3.913, 1.251, 16.364], [5.054, 7.073, 20.122], [2.3, 2.148, 23.553], [0.84, 9.218, 16.463], [1.004, 3.898, 23.927], [9.022, 9.141, 22.164], [1.258, 9.288, 19.81], [4.7, 8.947, 18.643], [10.139, 7.393, 22.456], [10.135, 3.893, 22.451], [1.051, 9.136, 21.973], [7.55, 5.642, 23.554], [7.998, 2.233, 18.192], [6.591, 9.277, 19.859], [3.452, 7.4, 23.984], [1.483, 2.305, 19.938], [2.713, 7.435, 19.416], [5.01, 3.919, 16.344], [2.488, 0.444, 20.184], [6.298, 9.139, 21.97], [6.258, 7.393, 23.927], [3.113, 3.414, 16.762], [2.052, 4.758, 17.904], [6.254, 3.896, 23.925], [2.3, 5.648, 23.557], [10.38, 0.238, 20.262], [1.047, 2.142, 21.969], [7.971, 5.626, 18.425], [9.242, 3.879, 18.572], [6.298, 5.643, 21.969], [1.885, 1.668, 13.059], [1.048, 5.642, 21.971], [2.439, 3.992, 20.395], [10.47, 5.923, 18.279], [3.446, 0.399, 23.975], [9.02, 2.14, 22.161], [10.433, 4.077, 20.242], [1.008, 7.392, 23.932], [1.004, 0.398, 23.926], [7.839, 3.81, 20.158], [6.648, 5.439, 19.953], [0.026, 7.413, 20.344], [10.136, 0.392, 22.451], [4.557, 10.156, 13.652], [10.491, 2.164, 18.574], [7.821, 2.611, 15.427], [5.966, 1.947, 16.175], [7.894, 9.097, 18.347], [2.135, 9.911, 17.948], [6.979, 0.242, 16.032], [5.491, 1.691, 18.186], [7.282, 0.451, 13.33], [5.465, 0.856, 11.531], [8.718, 4.898, 14.454], [4.531, 6.598, 17.697], [8.005, 7.172, 14.038], [1.091, 5.899, 16.426], [10.45, 5.435, 11.982], [6.27, 5.142, 13.999], [2.844, 2.287, 18.437], [5.23, 1.954, 14.15], [4.811, 5.9, 15.464], [8.54, 0.481, 14.88], [7.452, 5.84, 14.634], [1.956, 7.537, 16.725], [4.183, 7.48, 18.872], [1.89, 9.947, 15.024], [3.145, 0.787, 14.457]]}, "structure_after_r2SCAN": {"cell_angstrom": [10.5, 10.5, 29.0], "elements": "Si O O Si O O Si O O O O O O O O O O O Si Si O Si O O O O Si Si O O Si O O Si Si O Si O Si Si O O O O Si Si O O O O O O O Si Si O O O Si Si Si O O Si O O O Si O O O Si O Hf Hf O Hf O O O Hf O O Hf O O O O O O Hf Hf Hf O O O O Hf O Hf Hf O O Hf Hf O O Hf O Hf Hf O Hf O Hf O Hf O O O O O Hf O O Hf O O O Hf O O O O O O O O O O O Hf O Hf O O O Zr O O O O O O O O O Zr Zr O O O Zr Zr P O P O Zr", "tags": "1101100101110010011011110110010001000101000001111001001000110110100010101112221221122122211212112222111212211222211211112211221211212112212211121111111111111111111111111", "positions_angstrom": [[5.551, 9.959, 10.589], [3.284, 6.839, 9.425], [6.627, 9.704, 5.16], [1.232, 2.509, 13.64], [8.65, 5.967, 11.636], [6.718, 4.893, 7.354], [4.509, 2.993, 8.067], [5.906, 2.884, 8.86], [7.6, 8.615, 7.452], [0.05, 3.26, 10.556], [5.681, 8.716, 11.593], [6.816, 9.922, 9.589], [5.556, 5.339, 5.016], [1.045, 4.351, 5.677], [4.207, 9.857, 9.651], [8.348, 3.036, 8.017], [1.243, 9.675, 5.291], [7.378, 4.726, 9.917], [2.296, 7.468, 10.556], [0.204, 8.68, 6.067], [4.823, 7.092, 13.813], [9.271, 3.236, 14.969], [3.339, 7.654, 11.773], [1.466, 8.816, 10.041], [4.457, 6.346, 7.136], [10.146, 2.142, 14.084], [4.91, 7.421, 12.22], [7.862, 9.688, 6.237], [9.864, 2.401, 5.98], [1.156, 6.393, 10.972], [4.021, 10.445, 8.176], [7.293, 3.114, 5.569], [2.915, 6.08, 5.043], [0.419, 2.355, 9.362], [3.371, 5.82, 8.199], [4.822, 3.277, 6.487], [7.117, 3.914, 8.597], [0.125, 6.428, 13.87], [1.555, 5.878, 5.933], [7.299, 6.117, 10.753], [3.652, 4.265, 8.616], [3.831, 10.454, 5.056], [1.917, 5.953, 7.514], [3.85, 1.557, 8.266], [6.113, 4.17, 6.015], [5.895, 0.663, 13.015], [7.479, 7.321, 9.686], [10.041, 3.947, 16.18], [7.046, 5.53, 15.877], [1.891, 1.73, 5.909], [5.171, 9.845, 7.195], [2.982, 5.015, 15.266], [8.015, 0.734, 6.725], [0.844, 2.901, 6.413], [9.507, 7.421, 14.537], [9.223, 9.119, 5.559], [2.683, 10.059, 7.341], [0.941, 3.118, 8.027], [0.299, 9.545, 9.173], [7.812, 8.76, 9.079], [2.395, 0.167, 5.854], [5.836, 6.267, 11.459], [9.588, 8.969, 14.179], [8.362, 2.306, 6.546], [0.459, 0.746, 9.236], [4.749, 7.971, 5.137], [0.517, 7.113, 5.676], [4.431, 6.442, 5.522], [9.282, 9.236, 9.624], [0.293, 8.938, 7.674], [1.069, 4.004, 13.106], [5.069, 9.499, 5.596], [9.965, 0.109, 16.359], [6.804, 2.059, 19.603], [9.434, 0.397, 18.337], [4.065, 9.027, 21.932], [5.182, 7.278, 22.221], [6.547, 0.276, 23.694], [9.841, 7.288, 16.143], [4.063, 5.532, 21.933], [5.18, 0.277, 22.219], [2.071, 2.43, 15.052], [5.437, 0.268, 20.06], [7.846, 9.021, 23.322], [4.065, 2.03, 21.931], [10.591, 8.937, 18.209], [9.315, 5.524, 21.933], [6.591, 2.022, 21.735], [8.99, 0.271, 23.744], [7.862, 7.313, 19.941], [9.29, 7.284, 18.466], [2.597, 9.026, 23.326], [1.655, 5.399, 19.564], [3.741, 3.779, 23.745], [7.981, 0.322, 19.863], [5.611, 3.79, 19.996], [8.99, 3.77, 23.743], [5.18, 3.78, 22.219], [8.995, 7.273, 23.75], [7.842, 2.021, 23.32], [4.03, 0.379, 18.337], [4.077, 1.067, 16.154], [5.292, 6.888, 19.824], [2.594, 2.028, 23.321], [1.033, 9.138, 16.305], [1.298, 3.778, 23.695], [9.316, 9.021, 21.932], [1.516, 9.162, 19.61], [4.953, 8.815, 18.411], [10.434, 7.273, 22.224], [10.43, 3.773, 22.22], [1.345, 9.016, 21.742], [7.845, 5.522, 23.322], [8.24, 2.113, 18.008], [6.872, 9.16, 19.609], [3.746, 7.28, 23.752], [1.715, 2.177, 19.705], [2.952, 7.326, 19.146], [5.066, 3.72, 16.157], [2.764, 0.296, 19.96], [6.593, 9.019, 21.738], [6.553, 7.273, 23.695], [3.194, 3.211, 16.522], [2.216, 4.612, 17.619], [6.548, 3.776, 23.693], [2.594, 5.528, 23.325], [10.683, 0.19, 20.053], [1.341, 2.021, 21.737], [8.205, 5.488, 18.178], [9.48, 3.763, 18.354], [6.592, 5.523, 21.737], [2.042, 1.438, 12.785], [1.343, 5.522, 21.739], [2.698, 3.868, 20.13], [10.679, 5.707, 18.068], [3.74, 0.279, 23.744], [9.314, 2.02, 21.929], [10.705, 3.921, 20.015], [1.303, 7.272, 23.7], [1.299, 0.278, 23.694], [8.123, 3.693, 19.943], [6.936, 5.319, 19.726], [0.301, 7.282, 20.075], [10.43, 0.272, 22.22], [4.802, 10.056, 13.551], [10.752, 2.061, 18.288], [8.012, 2.332, 15.307], [6.098, 1.809, 15.966], [8.119, 9.026, 18.073], [2.387, 9.745, 17.704], [7.024, 0.025, 15.783], [5.723, 1.551, 17.967], [7.477, 0.382, 13.094], [5.524, 0.841, 11.419], [8.692, 4.479, 14.035], [4.683, 6.524, 17.378], [8.024, 6.847, 14.072], [1.137, 5.705, 16.136], [10.482, 5.317, 12.075], [6.24, 4.936, 13.712], [3.069, 2.131, 18.216], [5.404, 1.902, 13.966], [4.858, 5.708, 15.289], [8.626, 0.207, 14.734], [7.466, 5.424, 14.426], [1.973, 7.38, 16.327], [4.42, 7.359, 18.61], [1.981, 9.824, 14.776], [3.293, 0.609, 14.252]]}, "run_times": ["melt and quench of 2 cells with the learned potential PET-MAD, 64 runs (169 atoms): 2,249 to 5,240 s each on 4 vCPUs (AMD EPYC, Intel Xeon).", "r²SCAN relaxation, 126 runs (169 atoms): 118 to 813 s each on 16 vCPUs (AMD EPYC, Intel Xeon).", "HSE06 single point, 3 runs (169 atoms): 500 to 731 s each on 16 vCPUs (AMD EPYC)."]}